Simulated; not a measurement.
{"material": "amorphous In₅₈Sn₁₉W₁₄Si₉ oxide", "family": "amorphous oxide semiconductors", "design": {"base": "In", "second": "W", "second_percent": 14, "third": "Si", "third_percent": 9, "fourth": "Sn", "fourth_percent": 19}, "nominal_atomic_percent": {"In": 20.35, "O": 64.91, "Si": 3.16, "Sn": 6.67, "W": 4.91}, "method": "One cell of this glass, which learned potentials quenched from the melt and DFT then relaxed. One cell's values scatter about the glass's. Springs kept the hot anions from pairing. So fast a quench leaves more disorder than a real glass has, and the composition may really crystallise or unmix. VASP then calculated the cells in r²SCAN+rVV10 at one k-point, without spin. A cell counts as relaxed if no force is over 0.15 eV/Å. A learned potential proposes how the ions follow a strain or a field, and directions in which it slides are pinned. That can leave one cell's modulus a fifth too high. The moduli are Voigt's averages, an upper bound. Neighbours are counted within 1.32 times the cation's usual distance to its three nearest anions, and their means are over the cations. The mean bond length averages each kind of bond's median. The formation energy is from the elements' crystals and molecules, whose runs had their own cutoff and k-meshes, with no correction. The electrons' responses are plain r²SCAN's. ε∞ is from our DFT code, by perturbation theory on a 3×3×3 mesh, with the cells as VASP had relaxed them. The ions' part of κ is VASP's, with Born charges from a finite field at one k-point. The spectrum is VASP's, of independent electrons on a 3×3×3 mesh, with the empty bands raised by HSE06's shift. Tauc's line is fitted where α is 30,000 to 200,000 per cm, and no gap is given where it ends well below the cells' lowest transitions. The index is at 633 nm, from our DFT code's ε∞, with that spectrum's dispersion.", "check_against_measurements": {"summary": "Against measurements on dense films and bulk glasses of oxides and oxynitrides, this method's mean error, and its root-mean-square error in a change, were: density 1% low and 5% (45 cases); Young's modulus 18% low and 21% (29 cases); index 1% high and 3% (34 cases); dielectric constant κ 3% low and 37% (76 cases); Tauc gap 13% low and 23% (31 cases, and 1 with no value). Over amorphous materials of all sorts, they were 1% high and 2% for 50 bond lengths, and 1% high and 13% for 53 coordination numbers. No formation energy or thermal conductivity was compared. Those cases had ε∞ from VASP's finite field at one k-point, so the index and κ with our DFT code's ε∞ haven't been compared with measurements.", "properties": {"density": {"bar": "met", "least_change_taken_as_resolved": "12%"}, "Young's modulus": {"bar": "missed, with an error in a change of 21% (23% among films), against a bar of 11% and 64% for predicting no change", "least_change_taken_as_resolved": "26%"}, "refractive index": {"bar": "missed, with an error in a change of 4.1% among films, against a bar of 3.5% and 19% for predicting no change", "least_change_taken_as_resolved": "7%"}, "dielectric constant κ": {"bar": "missed, with an error in a change of 37% (45% among films), against a bar of 15% and 90% for predicting no change", "least_change_taken_as_resolved": "57%"}, "mean bond length": {"bar": "missed, with an error in a change of 2.7% among films, against a bar of 2% and 22% for predicting no change", "least_change_taken_as_resolved": "4%"}, "mean coordination number": {"bar": "missed, with an error in a change of 13% (15% among films), against a bar of 10% and 69% for predicting no change", "least_change_taken_as_resolved": "17%"}}}, "atoms_in_the_cell": {"In": 20, "O": 63, "Si": 3, "Sn": 6, "W": 5}, "density_g_per_cm3": 6.453, "youngs_modulus_gpa": 90.735, "mean_coordination": 5.324, "mean_bond_length_angstrom": 2.054, "formation_energy_ev_per_atom": -1.973, "static_dielectric_constant": 14.983, "refractive_index": 2.049, "bulk_modulus_gpa": 71.597, "shear_modulus_gpa": 35.202, "electronic_dielectric_constant": 4.022, "hse06_gap_between_levels_at_gamma_ev": 3.193, "failures": [], "structure_from_the_learned_potential": {"cubic_cell_side_angstrom": 10.968, "positions_angstrom": {"In": [[6.307, 8.418, 2.107], [9.727, 3.414, 4.166], [2.948, 10.139, 8.099], [5.922, 8.382, 8.227], [7.828, 0.426, 3.932], [2.472, 0.357, 0.204], [2.468, 8.529, 2.879], [5.796, 5.778, 10.926], [7.335, 5.556, 3.712], [10.942, 9.073, 10.014], [7.847, 2.453, 6.769], [9.499, 8.818, 2.074], [5.374, 5.281, 7.02], [0.179, 3.509, 10.343], [4.047, 3.131, 1.64], [10.687, 6.472, 5.03], [8.872, 5.477, 0.864], [4.907, 2.017, 8.978], [4.892, 0.298, 2.618], [4.733, 8.411, 5.069]], "O": [[3.159, 4.498, 5.685], [3.422, 1.146, 7.652], [2.085, 9.9, 4.317], [10.919, 10.472, 2.426], [6.591, 1.427, 10.361], [0.238, 7.178, 3.052], [10.08, 9.177, 8.167], [1.409, 2.705, 6.501], [4.357, 3.966, 8.381], [2.946, 4.043, 3.173], [0.904, 1.776, 0.549], [9.603, 10.819, 4.891], [1.449, 7.4, 9.578], [0.612, 6.132, 6.887], [5.828, 7.015, 3.643], [10.964, 5.149, 1.065], [6.292, 6.287, 8.857], [4.542, 9.258, 3.145], [0.642, 4.509, 4.507], [5.863, 2.181, 2.079], [1.933, 8.56, 6.994], [5.155, 7.628, 0.563], [5.699, 7.316, 6.496], [5.8, 0.4, 4.488], [0.616, 0.151, 6.455], [0.495, 2.062, 4.007], [6.624, 9.835, 9.435], [7.826, 9.476, 3.099], [6.05, 10.346, 1.067], [0.253, 1.904, 8.905], [3.767, 5.717, 10.312], [7.222, 4.306, 10.889], [3.898, 8.472, 9.045], [1.699, 4.459, 9.281], [9.234, 0.747, 7.277], [8.534, 1.217, 2.138], [9.025, 5.319, 4.797], [10.723, 7.73, 0.681], [8.035, 2.338, 4.729], [3.169, 7.067, 4.295], [9.884, 3.107, 6.562], [10.157, 8.431, 5.551], [3.623, 3.065, 10.556], [8.83, 6.643, 7.44], [2.218, 6.754, 1.41], [3.383, 6.206, 7.564], [5.689, 4.731, 4.942], [7.265, 4.265, 7.675], [9.372, 2.538, 0.138], [5.986, 1.703, 7.175], [8.354, 4.073, 2.411], [4.376, 0.204, 10.08], [3.244, 1.837, 4.772], [8.362, 6.679, 10.206], [2.601, 9.287, 0.907], [4.483, 9.897, 6.543], [3.238, 1.204, 1.908], [5.128, 4.971, 1.915], [9.562, 10.123, 0.201], [9.678, 4.587, 9.192], [8.111, 7.009, 2.085], [7.739, 9.425, 6.632], [1.507, 10.4, 9.572]], "Si": [[3.263, 4.354, 9.56], [0.598, 6.6, 1.534], [5.973, 10.836, 10.494]], "Sn": [[10.168, 0.864, 1.022], [4.303, 5.54, 3.691], [4.571, 0.889, 5.997], [0.558, 0.093, 4.28], [7.497, 2.598, 1.015], [3.253, 7.704, 10.789]], "W": [[2.118, 3.38, 4.865], [8.281, 5.602, 8.678], [10.945, 1.753, 7.198], [1.854, 6.999, 7.798], [9.442, 9.749, 6.588]]}}, "structure_relaxed_by_dft": {"cubic_cell_side_angstrom": 10.891, "positions_angstrom": {"In": [[6.297, 8.379, 2.079], [9.648, 3.372, 4.094], [2.688, 10.032, 7.887], [5.785, 8.364, 8.154], [7.786, 0.432, 3.931], [2.437, 0.352, 0.162], [2.439, 8.488, 2.863], [5.75, 5.767, 10.839], [7.263, 5.478, 3.628], [10.789, 8.921, 9.965], [7.808, 2.443, 6.762], [9.484, 8.719, 2.168], [5.343, 5.233, 6.928], [0.2, 3.51, 10.302], [4.004, 3.103, 1.601], [10.553, 6.417, 5.07], [8.859, 5.521, 0.784], [4.853, 1.976, 8.922], [4.872, 0.309, 2.595], [4.705, 8.358, 5.005]], "O": [[3.174, 4.5, 5.616], [3.365, 1.11, 7.621], [2.154, 9.832, 4.355], [0.012, 10.373, 2.449], [6.577, 1.454, 10.271], [0.234, 7.11, 3.082], [9.921, 9.067, 8.122], [1.442, 2.74, 6.483], [4.35, 3.929, 8.317], [2.898, 4.029, 3.109], [0.911, 1.784, 0.594], [9.589, 10.821, 4.917], [1.381, 7.3, 9.55], [0.554, 5.896, 6.881], [5.784, 6.966, 3.592], [0.039, 5.05, 1.091], [6.271, 6.283, 8.798], [4.512, 9.194, 3.079], [0.627, 4.494, 4.461], [5.845, 2.183, 2.036], [1.766, 8.351, 6.932], [5.113, 7.632, 0.524], [5.656, 7.257, 6.432], [5.754, 0.372, 4.476], [0.749, 0.145, 6.479], [0.524, 2.06, 3.991], [6.587, 9.778, 9.347], [7.805, 9.397, 3.157], [6.12, 10.307, 1.087], [0.339, 1.922, 8.878], [3.734, 5.686, 10.249], [7.23, 4.347, 10.761], [3.777, 8.465, 8.947], [1.67, 4.514, 9.157], [9.218, 0.723, 7.281], [8.554, 1.281, 2.185], [8.922, 5.256, 4.752], [10.629, 7.596, 0.724], [7.946, 2.345, 4.717], [3.123, 7.026, 4.273], [9.841, 3.077, 6.534], [10.086, 8.408, 5.464], [3.51, 3.039, 10.458], [8.788, 6.593, 7.283], [2.241, 6.689, 1.441], [3.37, 6.129, 7.545], [5.642, 4.656, 4.852], [7.217, 4.261, 7.614], [9.301, 2.449, 0.036], [5.95, 1.664, 7.137], [8.34, 4.066, 2.335], [4.372, 0.223, 10.091], [3.215, 1.81, 4.729], [8.415, 6.779, 10.052], [2.515, 9.232, 0.899], [4.39, 9.794, 6.503], [3.204, 1.185, 1.887], [5.116, 4.93, 1.873], [9.468, 9.998, 0.266], [9.629, 4.597, 9.142], [8.045, 6.97, 2.044], [7.616, 9.398, 6.531], [1.403, 10.299, 9.503]], "Si": [[3.234, 4.345, 9.461], [0.629, 6.504, 1.58], [5.975, 10.778, 10.433]], "Sn": [[10.109, 0.828, 1.015], [4.251, 5.513, 3.634], [4.523, 0.864, 5.97], [0.622, 0.097, 4.293], [7.486, 2.614, 0.977], [3.208, 7.684, 10.697]], "W": [[2.101, 3.375, 4.82], [8.238, 5.623, 8.59], [0.031, 1.749, 7.177], [1.778, 6.802, 7.787], [9.329, 9.683, 6.548]]}}, "run_times": ["r²SCAN response to a field in our DFT code, 4 runs (97 to 100 atoms): 29 to 34 s each on one H100."]}